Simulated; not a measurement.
{"formula": "SrBe2N2", "space_group": "I4/mcm", "property": "point defect", "of": {"defect": "interstitial Be"}, "method": {"name": "HSE06 supercell at one k-point, with the atoms held where r²SCAN left them after a search in PBEsol, and corrected for its size", "program": "VASP 6.6.1, with our DFT code for the band gap and the permittivities, and pydefect 0.10.1 for the correction"}, "notes": ["Charges from +2 to 0 were calculated, in a supercell of 80 atoms whose images lie 10.9 Å apart. There, at one mean-value k-point, away from Γ, VASP relaxed six defect structures with PBEsol, and then, with r²SCAN, the best at each charge that the defect held. A relaxation stops, often at its first step in the second functional, once it is predicted to gain under 4 meV more in the first or 8 meV in the second, and that gain is counted. One that runs out of steps may have up to 50 meV left. The size correction (after Kumagai and Oba) uses a static permittivity of 10.3 to 15.2 by axis.", "Each charge's spin was chosen at a k-point that splits degenerate levels, and in PBEsol unless another came close there, so a higher one may be the true one. Only its likeliest places were calculated, so a lower one may have been missed. Only the nearest neighbours are listed, so longer bonds may be left out.", "The remaining notes are on the crystal's structure and ground state.", "The gap in r²SCAN is typically 20 to 30% too narrow, by our tests."], "caution": "Some of these results are doubtful; see the notes after them.", "structure": {"cell": {"a": 5.598, "c": 7.564}, "sites": [["Sr", "4a", 0, 0, 0.25], ["Be", "8h", 0.127, 0.627, 0], ["N", "8h", 0.3321, 0.8321, 0]], "relaxed_in": "r²SCAN", "starting_structure": "a measured one from the Crystallography Open Database"}, "values": {"host_band_gap_eV": 3.06, "stable_charges": [2, 1, 0], "further_charges_may_be_stable": true, "transition_levels": [{"charges": "+2/+1", "above_valence_band_eV": 2.53, "below_conduction_band_eV": 0.53}, {"charges": "+1/0", "above_valence_band_eV": null, "below_conduction_band_eV": null}]}, "ground_state": {"method": "r²SCAN", "program": "our DFT code", "energy_above_hull_meV_per_atom": 0, "magnetic_order": "none"}, "notes_on_the_results": {"notes": ["VASP then ran HSE06 on three of the defect's structures and on the perfect cell, with the atoms held. Those are the states that were stable in r²SCAN or might become so, and the hybrid hasn't tested any other charge. The valence-band top is the perfect cell's highest level, moved by r²SCAN's step from its k-point to the true top, and the gap of 3.1 eV is HSE06's by our DFT code.", "A carrier is widely spread in the hybrid. In so small a cell its exchange with itself and the size correction then make its level too deep, so that isn't settled.", "As the Fermi level rises through the gap, the defect's charge goes from +2 to +1, then 0. (+2/+1) lies 2.53 eV above the valence-band top and 0.53 eV below the conduction-band bottom. (+1/0) isn't settled, and came out 2.88 eV above the valence-band top and 0.19 eV below the conduction-band bottom. No negative state was found to be stable in the gap.", "Counting from the valence-band top, the study from r²SCAN's energies, in the same gap, has (+2/+1) at 2.56 eV; (+1/0) not settled.", "At a charge of +2, it has 4 N at 1.85 Å and 4 Be at 2.07 Å. At a charge of +1, with one unpaired electron and 59% of the atoms' spin on two Be, two N and four Sr, it has 4 N at 1.78 to 1.90 Å and 4 Be at 2.09 Å. At a charge of 0, it has 4 N at 1.74 to 1.94 Å and 4 Be at 2.11 Å, and 2 N atoms have moved 0.7 Å towards it.", "At a charge of 0 a carrier has a wide orbital, which in so small a cell gains up to 0.14 eV too much by exchange with itself, so it may be bound that much less.", "No run was made at a negative charge, since the search stops where PBEsol shows no level of the defect's own for more electrons, so such a state isn't ruled out.", "HSE06 often makes so wide a gap too narrow, by a few tenths of an eV or, in the widest, by over 2 eV, so levels may lie further from one edge or both than is given, and one just inside the true gap may be missed."], "on_the_method": {"known_error": "This sort of defect wasn't checked systematically, but donors' levels deeper than 0.1 eV were 0.3 eV from measured ones on average, and anion vacancies' 0.5 eV."}}, "run_times": {"this_property": ["Our DFT code, r²SCAN single point (10 atoms, 75 k-points): 5 s on 4 vCPUs (Intel Xeon 6975P-C).", "Our DFT code, HSE06 single point with band energies (10 atoms, 75 k-points, bands at 6 k-points): 44 s on 16 vCPUs (AMD EPYC).", "Our DFT code, r²SCAN single point with band energies (10 atoms, 6×6×6 k-mesh, bands at 4 k-points): 7 s on 4 vCPUs (Intel Xeon 6975P-C).", "Our DFT code, r²SCAN DFPT Γ-point phonons, permittivity and Born charges with their ground state (10 atoms, 5×5×5 k-mesh, further k-points of its own for the field's response): 14 s on 16 vCPUs (AMD EPYC).", "pydefect, finite-size charge corrections, 8 runs: 2 s each on 4 vCPUs, summing to 16 s.", "Its runs, timed or not, include those on the perfect crystal, and the semilocal search for the defect's structures."]}}